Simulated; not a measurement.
{"property": "hyperfine couplings of a paramagnetic defect, as ESR and ENDOR would see them", "host": "wurtzite GaN", "formula": "GaN", "defect": "Sc on a site of Ga next to a vacancy of N", "symbol": "Sc_Ga–v_N", "charge": -1, "spin_S": "1", "method": "Every coupling is calculated by DFT, and not measured, in the plane-wave PAW program VASP 6.6.1 (a patched build), with the tensors as in Szász, Hornos, Marsman and Gali (Phys. Rev. B 88, 075202). Each is under its method's name: the screened hybrid HSE06; DD-PBE0, an unscreened hybrid with a share of 1/ε∞ = 0.184 of exact exchange (with ε∞ from r²SCAN in our DFT code); the meta-GGA r²SCAN; or the GGA PBEsol. With less exact exchange a trapped carrier tends to spread further. The cell has 156 sites, on r²SCAN's lattice from our DFT code, with one mean-value k-point, a cutoff of 405 eV and the PAW files Ga_d_GW, N and Sc_sv. The starting structure and the spin came from an earlier search over sites, shapes and spins, in r²SCAN and HSE06 in our DFT code. HSE06 relaxed it at that spin, aiming at forces under 0.05 eV/Å. Each method was then made self-consistent at that one structure and spin, from HSE06's orbitals. To show the one k-point's error, which is probably smaller in the hybrids, PBEsol was also run on a 2×2×2 Monkhorst–Pack mesh. The contact term includes VASP's perturbative term for the core's polarisation at N and Sc, which VASP finds with a GGA's potential in every method. It leaves out the frozen core's polarisation at Ga. No zero-field splitting is given, since this method can't give one for spins on heavier atoms or on separate anions. The calculation is scalar-relativistic, with no spin–orbit coupling, and so has no g shift and no orbital term. It has no vibrations either. Nuclear spins, moments and abundances are from EasySpin's table, after Stone (IAEA INDC(NDS)-0658 and 0650).", "lab_check": "Couplings of a host's own d metal, or of a guest like it, with spin in its d shell are hardly checked, and may be as poor as those of other transition metals. For transition-metal guests' own nuclei, the method missed its check against 28 measured couplings: HSE06's median error in a coupling's size was 39%, with 8 within 30%. DD-PBE0's was 39%, r²SCAN's 51% and PBEsol's 48%. Even the 16 d³ and d⁵ ions of V to Fe, which have little orbital moment, were all too small in size in HSE06, by 30 to 57%. The 5 d⁷ and d⁸ ions of Co, Ni and Cu, whose orbital term is left out, were all too large, by 15 to 216%. For nuclei other than transition-metal guests' own, the method passed its check against 73 measured couplings of 45 centres: HSE06's median error in a coupling's size was 7%, with 65 within 30%. DD-PBE0's was 7%, r²SCAN's 10% and PBEsol's 19%. HSE06's median error in 16 measured quadrupole couplings' sizes was 8%, and 58 of 71 centres had the point group of their source's model. Signs weren't checked, and many of the measured values were read from abstracts or from others' tables. Another 8 measured centres have no finished calculation.", "known_error": "In tests in HSE06 on a few centres, the largest coupling of the atom with the most spin changed by up to 7% in a cell twice as large (5 centres, in SiC, AlN, Si₃N₄ and HfO₂), by up to 3% with a higher cutoff and finer grids (9 centres), and by under 1% when relaxed further (10). In the first two of those tests, weaker couplings changed by up to 11% and 6%. All of those were at the Γ point. For five more centres in smaller cells of InGaZnO₄, In₂O₃ and ZnO, three of them at a mean-value point, the higher cutoff and finer grids changed none by over 4%. In narrower gaps the spin reaches further, and the errors are larger: for Se⁺ in Si, in PBEsol, 512 sites on a mesh changed the nearest Si's coupling by about 20%, and a weaker one by over a factor of two. Each PAW file was tested on a few small radicals or free ions, against all-electron X2C in PySCF in the same functional, with the coupling's operator by our own code. Each isotope below has VASP's error in a for the worst test with s-like spin, and for the worst with pure p or d spin, whose a comes from polarisation alone, where there was such a test. Those errors are percentages of the all-electron HSE06 value, and a positive one lies on the side away from zero. With p or d spin, much of r²SCAN's and PBEsol's difference from HSE06 in a is this error in the core's treatment, so b and the atoms' spins compare the functionals more fairly. The field gradients weren't tested in that way. Quadrupole couplings of B, Zn, Ga, Ge and In may be somewhat off. Searching 61 defects again, with three times the random moves, found a lower state at 7 of their 183 stable charges (4%).", "definitions": "Couplings are for H = S·A·I, with the state's whole spin S, and include the sign of the isotope's magnetic moment. The isotropic part a is the contact term. The axial part b is half of the dipolar principal value of largest size, so an axial tensor has a + 2b along its axis and a − b across it. At g = 2, 28.0 MHz splits a line by 1 mT. Vzz is the electric field gradient's principal value of largest size, and η is |Vxx − Vyy|/|Vzz|. In the methods other than HSE06, b and Vzz are from the principal values whose axes lie nearest to HSE06's. An atom's spin is the net spin, in electrons, of all the space that is nearer to it than to any other atom, so a vacancy's is shared among its neighbours. The parts by angular momentum are those within its PAW sphere, which misses much of a diffuse orbital and can take in some of a neighbour's. Places are in Å from the defect's middle. They and the axes are in the Cartesian frame of the primitive cell below. A small v is a vacancy.", "notes": ["Another state, with S = 0, was relaxed too, and in HSE06 lies 0.07 eV above this one, which is too close to tell which is the ground state.", "Spin lies in the d shell of Sc. Except in high-spin d⁵ and octahedral d³, the missing orbital term can change its couplings by up to a factor of three, or even their sign."], "structure_in_HSE06": {"in_words": "One Sc lies on a 4-fold site of Ga, with 3 N at 2.11 to 2.13 Å. A 4-fold site of N is empty, 1.69 Å from the Sc.", "atoms_as_element_x_y_z_spin": ["Sc 0.00 0.81 0.26 0.48", "Ga -1.52 -1.65 0.37 0.27", "Ga 1.51 -1.65 0.37 0.27", "Ga 0.00 -0.79 -2.13 0.27", "N -1.66 1.98 -0.29 0.01", "N 1.67 1.98 -0.29 0.01", "N 0.00 1.01 2.38 0.02"]}, "spin_on_all_atoms_by_element": {"HSE06": {"Ga": 0.94, "N": 0.58, "Sc": 0.48}, "DD-PBE0": {"Ga": 0.93, "N": 0.59, "Sc": 0.48}, "r²SCAN": {"Ga": 0.92, "N": 0.62, "Sc": 0.46}, "PBEsol": {"Ga": 0.92, "N": 0.63, "Sc": 0.45}, "PBEsol on the mesh": {"Ga": 0.92, "N": 0.64, "Sc": 0.45}}, "isotopes": {"⁴⁵Sc": {"I": "7/2", "γ/2π_MHz/T": 10.359, "Q_barn": -0.22, "natural_abundance_percent": 100.0, "tests_on_radicals": {"with pure d spin": {"all_electron_a_in_HSE06_MHz": -230, "VASP's_error_percent": {"HSE06": 3, "r²SCAN": -24, "PBEsol": 4}}, "with s-like spin": {"all_electron_a_in_HSE06_MHz": 1569, "VASP's_error_percent": {"HSE06": -4, "r²SCAN": 1, "PBEsol": -4}}, "VASP's_error_in_b_in_HSE06_percent": 13}}, "⁶⁹Ga": {"I": "3/2", "γ/2π_MHz/T": 10.248, "Q_barn": 0.171, "natural_abundance_percent": 60.108, "tests_on_radicals": {"with s-like spin": {"all_electron_a_in_HSE06_MHz": 1783, "VASP's_error_percent": {"HSE06": -1, "r²SCAN": -3, "PBEsol": 0}}, "with pure p spin": {"all_electron_a_in_HSE06_MHz": -310, "VASP's_error_percent": {"HSE06": 22, "r²SCAN": 31, "PBEsol": 5}}, "VASP's_error_in_b_in_HSE06_percent": -2}}, "¹⁴N": {"I": "1", "γ/2π_MHz/T": 3.078, "Q_barn": 0.02044, "natural_abundance_percent": 99.632, "tests_on_radicals": {"with s-like spin": {"all_electron_a_in_HSE06_MHz": 127, "VASP's_error_percent": {"HSE06": 2, "r²SCAN": 13, "PBEsol": 5}}, "with pure p spin": {"all_electron_a_in_HSE06_MHz": 26.2, "VASP's_error_percent": {"HSE06": 6, "r²SCAN": 67, "PBEsol": 22}}, "VASP's_error_in_b_in_HSE06_percent": 3}}}, "about_the_shells": "No symmetry was imposed on the runs. The approximate point group has those of the crystal's operations that keep the nearby atoms within 0.07 Å (0.2 Å in a flexible network, if its bonds match), and the main spins and their couplings within 15%, in HSE06 or on a mesh if one was run. Spins and tensors are averaged over it, since the supercell and its k-point often have less symmetry than the defect. Where they split like nuclei by more than that, the group found is too low. A shell is the nuclei of one element that lie about as far from the defect's middle and whose principal values match within about 5% of the largest, by symmetry or by chance. Its values are their mean, and its place, neighbours and axis are those of one of them. Only the defect's own atoms, those with the most spin and the most strongly coupled are given, and none that lies nearly as close to the defect's image in the next cell. The values are for one frozen structure, whose spin can be gathered on fewer atoms than ESR finds. A real centre that hops or tunnels between like distortions shows their average, and one on another of the host's sites may differ.", "approximate_point_group": "Cs", "shells": [{"nucleus": "⁴⁵Sc", "count": 1, "role": "the defect's own and the one with the most spin in HSE06", "place_Å": "0.00 0.81 0.26", "neighbours": "3 N at 2.11 to 2.13 Å", "spin_on_each_atom": {"HSE06": 0.482, "DD-PBE0": 0.478, "r²SCAN": 0.463, "PBEsol": 0.452, "PBEsol on the mesh": 0.445}, "spin_in_its_sphere_in_HSE06": {"s": 0.006, "p": 0.048, "d": 0.305}, "core's_part_of_a_in_HSE06_MHz": -27.2, "axial_b_MHz": {"HSE06": -5.62, "DD-PBE0": -5.35, "r²SCAN": -4.74, "PBEsol": -4.83, "PBEsol on the mesh": -4.9}, "principal_values_in_HSE06_MHz": [12.8, -8.39, 4.13], "axis_of_b_in_HSE06": "0.00 0.91 0.42", "quadrupole_coupling_eQVzz/h_MHz": {"HSE06": -10.3, "DD-PBE0": -10.0, "r²SCAN": -9.36, "PBEsol": -9.1, "PBEsol on the mesh": -8.88}, "η_in_HSE06": 0.93}, {"nucleus": "⁶⁹Ga", "count": 2, "place_Å": "-1.52 -1.65 0.37", "from_the_nearest_atom_with_the_most_spin_Å": 2.89, "neighbours": "3 N at 1.99 to 2.01 Å", "spin_on_each_atom": {"HSE06": 0.27, "DD-PBE0": 0.265, "r²SCAN": 0.264, "PBEsol": 0.251, "PBEsol on the mesh": 0.249}, "spin_in_its_sphere_in_HSE06": {"s": 0.074, "p": 0.077, "d": 0.012}, "isotropic_a_MHz": {"HSE06": 717, "DD-PBE0": 709, "r²SCAN": 741, "PBEsol": 685, "PBEsol on the mesh": 680}, "axial_b_MHz": {"HSE06": 23.7, "DD-PBE0": 23.2, "r²SCAN": 23.8, "PBEsol": 21.0, "PBEsol on the mesh": 20.8}, "principal_values_in_HSE06_MHz": [765, 697, 691], "axis_of_b_in_HSE06": "0.70 0.70 -0.17", "quadrupole_coupling_eQVzz/h_MHz": {"HSE06": -12.3, "DD-PBE0": -11.7, "r²SCAN": -12.3, "PBEsol": -9.82, "PBEsol on the mesh": -9.57}, "η_in_HSE06": 0.67}, {"nucleus": "⁶⁹Ga", "count": 1, "place_Å": "0.00 -0.79 -2.13", "from_the_nearest_atom_with_the_most_spin_Å": 2.87, "neighbours": "3 N at 1.99 to 2.00 Å", "spin_on_each_atom": {"HSE06": 0.273, "DD-PBE0": 0.268, "r²SCAN": 0.269, "PBEsol": 0.253, "PBEsol on the mesh": 0.25}, "spin_in_its_sphere_in_HSE06": {"s": 0.073, "p": 0.08, "d": 0.011}, "isotropic_a_MHz": {"HSE06": 711, "DD-PBE0": 700, "r²SCAN": 734, "PBEsol": 666, "PBEsol on the mesh": 660}, "axial_b_MHz": {"HSE06": 25.0, "DD-PBE0": 24.4, "r²SCAN": 25.1, "PBEsol": 22.2, "PBEsol on the mesh": 21.9}, "principal_values_in_HSE06_MHz": [761, 691, 681], "axis_of_b_in_HSE06": "0.00 0.23 0.97", "quadrupole_coupling_eQVzz/h_MHz": {"HSE06": 11.2, "DD-PBE0": 11.1, "r²SCAN": 11.2, "PBEsol": 10.9, "PBEsol on the mesh": 10.9}, "η_in_HSE06": 0.84}, {"nucleus": "⁶⁹Ga", "count": 1, "place_Å": "0.00 1.04 -4.81", "from_the_nearest_atom_with_the_most_spin_Å": 5.08, "neighbours": "4 N at 1.94 to 1.95 Å", "spin_on_each_atom": {"HSE06": 0.012, "DD-PBE0": 0.013, "r²SCAN": 0.013, "PBEsol": 0.014, "PBEsol on the mesh": 0.013}, "spin_in_its_sphere_in_HSE06": {"s": 0.004, "p": 0.006, "d": 0.002}, "isotropic_a_MHz": {"HSE06": 38.7, "DD-PBE0": 40.0, "r²SCAN": 44.2, "PBEsol": 45.5, "PBEsol on the mesh": 46.6}, "axial_b_MHz": {"HSE06": 2.45, "DD-PBE0": 2.47, "r²SCAN": 2.61, "PBEsol": 2.46, "PBEsol on the mesh": 2.31}, "principal_values_in_HSE06_MHz": [43.6, 36.3, 36.2], "axis_of_b_in_HSE06": "0.00 0.33 0.94", "quadrupole_coupling_eQVzz/h_MHz": {"HSE06": -1.9, "DD-PBE0": -1.87, "r²SCAN": -1.8, "PBEsol": -1.8, "PBEsol on the mesh": -1.7}, "η_in_HSE06": 0.95}, {"nucleus": "⁶⁹Ga", "count": 2, "place_Å": "4.78 -1.73 0.38", "from_the_nearest_atom_with_the_most_spin_Å": 5.42, "neighbours": "4 N at 1.92 to 1.95 Å", "spin_on_each_atom": {"HSE06": 0.01, "DD-PBE0": 0.011, "r²SCAN": 0.011, "PBEsol": 0.012, "PBEsol on the mesh": 0.012}, "spin_in_its_sphere_in_HSE06": {"s": 0.004, "p": 0.005, "d": 0.001}, "isotropic_a_MHz": {"HSE06": 36.2, "DD-PBE0": 37.9, "r²SCAN": 41.4, "PBEsol": 44.7, "PBEsol on the mesh": 47.0}, "axial_b_MHz": {"HSE06": 1.97, "DD-PBE0": 1.99, "r²SCAN": 2.1, "PBEsol": 2.0, "PBEsol on the mesh": 1.96}, "principal_values_in_HSE06_MHz": [40.1, 34.3, 34.1], "axis_of_b_in_HSE06": "0.62 -0.62 0.48", "quadrupole_coupling_eQVzz/h_MHz": {"HSE06": -5.68, "DD-PBE0": -5.59, "r²SCAN": -5.41, "PBEsol": -5.15, "PBEsol on the mesh": -5.09}, "η_in_HSE06": 0.46}, {"nucleus": "¹⁴N", "count": 1, "place_Å": "0.00 1.07 -2.87", "from_the_nearest_atom_with_the_most_spin_Å": 3.14, "neighbours": "4 Ga at 1.94 to 2.00 Å", "spin_on_each_atom": {"HSE06": 0.085, "DD-PBE0": 0.085, "r²SCAN": 0.088, "PBEsol": 0.082, "PBEsol on the mesh": 0.081}, "spin_in_its_sphere_in_HSE06": {"s": 0.014, "p": 0.049}, "isotropic_a_MHz": {"HSE06": 20.9, "DD-PBE0": 20.7, "r²SCAN": 22.1, "PBEsol": 20.1, "PBEsol on the mesh": 20.0}, "core's_part_of_a_in_HSE06_MHz": -1.51, "axial_b_MHz": {"HSE06": 1.72, "DD-PBE0": 1.72, "r²SCAN": 1.79, "PBEsol": 1.58, "PBEsol on the mesh": 1.53}, "principal_values_in_HSE06_MHz": [24.3, 19.3, 19.1], "axis_of_b_in_HSE06": "0.00 -0.68 0.73", "quadrupole_coupling_eQVzz/h_MHz": {"HSE06": 0.34, "DD-PBE0": 0.34, "r²SCAN": 0.36, "PBEsol": 0.36, "PBEsol on the mesh": 0.39}, "η_in_HSE06": 0.76}, {"nucleus": "¹⁴N", "count": 4, "place_Å": "3.22 -0.81 -0.26", "from_the_nearest_atom_with_the_most_spin_Å": 3.64, "neighbours": "4 Ga at 1.92 to 2.00 Å", "spin_on_each_atom": {"HSE06": 0.072, "DD-PBE0": 0.073, "r²SCAN": 0.075, "PBEsol": 0.072, "PBEsol on the mesh": 0.071}, "spin_in_its_sphere_in_HSE06": {"s": 0.011, "p": 0.042}, "isotropic_a_MHz": {"HSE06": 16.6, "DD-PBE0": 16.6, "r²SCAN": 17.7, "PBEsol": 16.4, "PBEsol on the mesh": 16.7}, "core's_part_of_a_in_HSE06_MHz": -1.3, "axial_b_MHz": {"HSE06": 1.58, "DD-PBE0": 1.58, "r²SCAN": 1.65, "PBEsol": 1.5, "PBEsol on the mesh": 1.46}, "principal_values_in_HSE06_MHz": [19.8, 15.1, 15.0], "axis_of_b_in_HSE06": "0.98 0.02 -0.18", "quadrupole_coupling_eQVzz/h_MHz": {"HSE06": -0.18, "DD-PBE0": -0.18, "r²SCAN": -0.19, "PBEsol": -0.19, "PBEsol on the mesh": -0.19}, "η_in_HSE06": 0.43}, {"nucleus": "¹⁴N", "count": 2, "place_Å": "-1.59 -1.72 -2.87", "from_the_nearest_atom_with_the_most_spin_Å": 4.33, "neighbours": "4 Ga at 1.94 to 1.99 Å", "spin_on_each_atom": {"HSE06": 0.035, "DD-PBE0": 0.036, "r²SCAN": 0.037, "PBEsol": 0.038, "PBEsol on the mesh": 0.037}, "spin_in_its_sphere_in_HSE06": {"s": 0.005, "p": 0.021}, "isotropic_a_MHz": {"HSE06": 7.62, "DD-PBE0": 7.7, "r²SCAN": 8.21, "PBEsol": 8.0, "PBEsol on the mesh": 8.42}, "core's_part_of_a_in_HSE06_MHz": -0.65, "axial_b_MHz": {"HSE06": 0.87, "DD-PBE0": 0.88, "r²SCAN": 0.91, "PBEsol": 0.87, "PBEsol on the mesh": 0.83}, "principal_values_in_HSE06_MHz": [9.37, 6.77, 6.73], "axis_of_b_in_HSE06": "0.51 0.49 0.71", "quadrupole_coupling_eQVzz/h_MHz": {"HSE06": 0.18, "DD-PBE0": 0.18, "r²SCAN": 0.17, "PBEsol": 0.18, "PBEsol on the mesh": 0.19}, "η_in_HSE06": 0.72}], "agreement_between_methods": {"about": "Each is against HSE06. The overlap is 1 − Σ|s − s′|/Σ(|s| + |s′|) over all atoms, and is 1 where their spins are the same. The counts and the mean are over the shells above that have a principal value of 5 MHz or more in HSE06, and the mean is of the changes' sizes, in the principal value whose axis lies nearest to that of HSE06's largest.", "DD-PBE0": {"overlap_of_the_atoms'_spins": 0.99, "shells_with_the_same_sign_of_a": "8 of 8", "same_strongest_shell": true, "mean_change_in_the_largest_principal_value_percent": 2}, "r²SCAN": {"overlap_of_the_atoms'_spins": 0.98, "shells_with_the_same_sign_of_a": "8 of 8", "same_strongest_shell": true, "mean_change_in_the_largest_principal_value_percent": 31}, "PBEsol": {"overlap_of_the_atoms'_spins": 0.95, "shells_with_the_same_sign_of_a": "8 of 8", "same_strongest_shell": true, "mean_change_in_the_largest_principal_value_percent": 11}}, "host_crystal": {"space_group": "P6_3mc", "primitive_cell_Å": ["3.1839 0.0000 0.0000", "-1.5920 2.7574 0.0000", "0.0000 0.0000 5.1846"], "supercell_matrix": [[3, -1, 1], [-2, -3, 2], [1, -2, -2]], "nearest_image_Å": 12.6}, "run_times": ["a rough start in PBEsol or PBEsol+U, an HSE06 relaxation, and the couplings in HSE06 and then in the three other methods, and in PBEsol on a mesh, in VASP (155 atoms): 26,165 s on 32 vCPUs (AMD EPYC).", "a rough start in PBEsol or PBEsol+U and an HSE06 relaxation of the other state, in VASP (155 atoms): 10,589 s on 32 vCPUs (Intel Xeon)."]}